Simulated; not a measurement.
{"formula": "Na4CrO4", "space_group": "P-1", "property": "relaxed structure and formation energy", "method": {"name": "r²SCAN+U (U = 1 eV on Cr)", "program": "dft", "known_error": "On oxides and halides with a U in our tests, it missed measured formation enthalpies by 0.03 eV per atom and volumes by 1% on average. Its competing phases and elements may have used one too. Put on one zero, their energies agreed within 0.13 meV per atom in nine of ten, but about one magnetic run in fifty ended in another state."}, "notes": ["A learned potential took the relaxation's first steps, and DFT finished it. No distortion of lower symmetry was looked for, except any that an order of spins or orbitals brings, so the crystal may be unstable against one.", "The hull is built from a list of measured and predicted phases of these elements, in the same method. Most of those were relaxed by a learned potential and then loosely by DFT, which in a few left the potential's cell as it was.", "The energies of the metals with a U, and of O₂, F₂ and Cl₂, each have a shift that is fitted to measured formation enthalpies.", "A label such as Na1 counts that element's sites, in the structure's order.", "The formation energy is relative to bcc Na, Cr's fitted energy and O₂'s fitted energy.", "In our tests on oxides, the gap in r²SCAN with a U missed measured ones by 0.5 eV on average, and was about as often too wide as too narrow.", "r²SCAN+U can choose the wrong magnetic order, or give one to a crystal that really has none."], "caution": "Some of these results are doubtful; see the notes after them.", "structure": {"cell": {"a": 5.67, "b": 5.671, "c": 8.577, "alpha": 81.13, "beta": 71.39, "gamma": 68.27}, "sites": [["Na", "2i", 0.0203, 0.266, 0.4335], ["Na", "2i", 0.1044, 0.7333, 0.1814], ["Na", "2i", 0.2588, 0.2459, 0.0134], ["Na", "2i", 0.4483, 0.2411, 0.6025], ["Cr", "2i", 0.344, 0.7202, 0.7565], ["O", "2i", 0.1379, 0.5292, 0.8034], ["O", "2i", 0.2047, 0.9727, 0.6229], ["O", "2i", 0.3372, 0.4725, 0.3614], ["O", "2i", 0.3497, 0.8475, 0.9293]], "relaxed_in": "r²SCAN+U (U = 1 eV on Cr)", "before_relaxation": {"source": "a calculated one from the Materials Project", "space_group": "P-1", "cell": {"a": 5.659, "b": 5.661, "c": 8.569, "alpha": 81.26, "beta": 71.29, "gamma": 68.3}, "sites": [["Na", "2i", 0.0212, 0.2651, 0.4328], ["Na", "2i", 0.1072, 0.7315, 0.1815], ["Na", "2i", 0.2586, 0.2456, 0.012], ["Na", "2i", 0.4461, 0.2434, 0.6012], ["Cr", "2i", 0.3433, 0.7207, 0.7569], ["O", "2i", 0.1366, 0.529, 0.8033], ["O", "2i", 0.2041, 0.9736, 0.6233], ["O", "2i", 0.3369, 0.4729, 0.3622], ["O", "2i", 0.3506, 0.8464, 0.9305]]}}, "values": {"formation_energy_eV_per_atom": -1.9, "energy_above_hull_meV_per_atom": 0, "band_gap_eV": 1.8, "gap_is_direct": false, "least_direct_gap_eV": 2.0, "density_g_per_cm3": 2.85, "volume_Å3_per_atom": 13.48, "magnetic_order": "ferromagnetic", "kind_of_order_is_decided_in_this_method": false, "net_moment_μB_per_formula_unit": 2.0, "dimensions_of_bonding": 3, "is_polar": false, "nearest_neighbours_Å": {"Cr–O": 1.76, "Na–O": 2.28}, "neighbours": {"Na1 and Na4": "5 O at 2.34 to 2.46 Å [distorted NaO₅ square pyramid]", "Na2": "5 O (1 at 2.31, 3 at 2.34 and 1 at 3.08 Å) and 3 Na (1 at 3.00, 1 at 3.02 and 1 at 3.05 Å) [2 more O at 3.53 to 3.59 Å]", "Na3": "4 O (1 at 2.28, 1 at 2.30 and 2 at 2.32 Å) [NaO₄, with angles of 89 to 124°]", "Cr": "4 O (1 at 1.76 and 3 at 1.79 Å) [CrO₄ tetrahedron, angles 104 to 114°]", "O1, O2 and O3": "1 Cr at 1.79 Å and 5 Na at 2.32 to 2.46 Å", "O4": "1 Cr at 1.76 Å and 4 Na (3 at 2.28 to 2.31 and 1 at 3.08 Å)"}, "shortest_distances_of_other_pairs_Å": {"Na–Cr": 2.93, "Na–Na": 2.95}, "lowest_mixture_of_other_formulas": [{"formula": "Na5CrO5", "space_group": "Pbcm", "share_of_atoms": 0.611, "formation_energy_eV_per_atom": -1.822, "structure_is_by_analogy": true}, {"formula": "NaCrO2", "space_group": "R-3m", "share_of_atoms": 0.222, "formation_energy_eV_per_atom": -2.273, "structure_is_from": "the Materials Project"}, {"formula": "Na2O", "space_group": "Fm-3m", "share_of_atoms": 0.167, "formation_energy_eV_per_atom": -1.406, "structure_is_from": "the Materials Project"}], "energy_above_that_mixture_meV_per_atom": -48}, "notes_on_the_results": {"notes": ["Another state ties with parallel spins, which are shown by convention.", "The lowest orders that were compared lie within 1 meV per magnetic atom of each other, so in this method the crystal would order only below about 10 K, if at all, unless other pairs of spins couple more strongly.", "Another structure of this formula, one built by analogy in space group Cmcm, lies 69 meV per atom above the crystal.", "The relaxed crystal is itself among the listed phases, one from the Materials Project, and the Materials Project or the COD lists a sample in its space group.", "The magnetic order is undecided, since the lowest states are too close to rank with confidence.", "The gap depends on the order: in r²SCAN+U and on the same k-points, another state, with opposed spins and no net moment, has a gap that is 0.12 eV wider.", "Occupations of the d shells' natural orbitals, out of 1 for each spin, with U = 1 eV on Cr: Cr, majority 0.98, 0.97, 0.37, 0.36, 0.35 and minority 0.30 × 2, 0.29, 0.20 × 2.", "The electrons with a U may settle in several states, and this is the lowest that a search found in this cell.", "The band gap is indirect, from the zone-boundary point k = (0.5, 0.5, 0) to Γ. Both edges of the gap belong to the majority spin. The least direct gap within one spin lies at Γ. Here k is in the reciprocal axes of the conventional cell."]}, "run_times": {"relaxation_and_ground_state": ["The learned potential PET-OMat, first guess at the structure, which DFT may not use (18 atoms): 9 s on 4 vCPUs (AMD EPYC).", "r²SCAN+U single point, 19 runs (spin-polarised): from 7 s (36 atoms, 12 k-points, light settings) to 31 s (36 atoms, 84 k-points) on 16 vCPUs (AMD EPYC), summing to 3.9 min.", "r²SCAN+U single point, 10 runs (18 atoms, light settings): from 7 s (24 k-points) to 16 s (32 k-points, spin-polarised) on 4 vCPUs (AMD EPYC), summing to 2.3 min.", "r²SCAN+U search for the lowest filling of the orbitals, 2 runs (18 atoms, 12 k-points, spin-polarised, light settings): 14 s each on 4 vCPUs (AMD EPYC).", "r²SCAN+U relaxation (18 atoms, 40 k-points, spin-polarised, 5 steps): 20 s on 16 vCPUs (AMD EPYC).", "r²SCAN+U single point with band energies, 2 runs (18 atoms, 168 k-points, spin-polarised): 26 s (bands at 29 k-points) and 34 s (bands at 191 k-points) on 16 vCPUs (AMD EPYC).", "Together these used 96 vCPU-minutes."]}}